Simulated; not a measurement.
{"formula": "In3SiF7", "space_group": "Cm", "property": "surface energy and band edges", "of": {"face": "(0 0 1)", "terminations": ["half a plane of In, with 2 F at 2.41 Å beneath it as cut", "half a plane of In, with F at 1.20 Å beneath it as cut"]}, "method": {"name": "r²SCAN+rVV10 on a slab", "program": "dft"}, "notes": ["The cut leaves half of one plane on each side, and a face that ends in a whole plane can have very different values.", "The slab's two sides differ, so its energy and stress are their means, and any pair of numbers is in the order of the terminations.", "The slab is bare and stoichiometric. A learned potential (PET-OMat) chose its cut.", "The remaining notes are on the crystal's structure and ground state.", "The gap of a halide in r²SCAN+rVV10 is typically 25 to 35% too narrow, by our tests."], "caution": "Some of these results are doubtful; see the notes after them.", "values": {"mean_surface_energy_J_per_m2": null, "ionisation_energy_eV": null, "electron_affinity_eV": null}, "structure": {"cell": {"a": 7.763, "b": 7.684, "c": 6.874, "beta": 116.73}, "sites": [["In", "2a", 0, 0, 0], ["In", "4b", 0.0281, 0.2422, 0.5516], ["Si", "2a", 0.5291, 0, 0.1073], ["F", "2a", 0.0543, 0, 0.3566], ["F", "2a", 0.3946, 0, 0.2496], ["F", "2a", 0.6687, 0, 0.9796], ["F", "4b", 0.1719, 0.3427, 0.2835], ["F", "4b", 0.3864, 0.1563, 0.9444]], "relaxed_in": "r²SCAN+rVV10", "starting_structure": "a calculated one from the Alexandria database", "slab": {"atoms": 33, "thickness_A": 18.4, "surface_cell": {"a": 5.46, "b": 5.46, "gamma": 90.6}}}, "ground_state": {"method": "r²SCAN+rVV10", "program": "dft", "energy_above_hull_meV_per_atom": 32, "magnetic_order": "none"}, "notes_on_the_results": {"notes": ["As cut, the slab has an electric field inside, from a polar cut or from charge that passes between its sides, and it wasn't relaxed. Another termination of this face needn't have one. Such a field tilts a slab's levels, and makes its energy depend on its thickness. So its figures are unreliable, and none is given as a value.", "The cut breaks 10.1 In–F (2.36 to 2.66 Å) bonds per nm², besides 3.4 In–F (2.72 Å) contacts, for the two new faces together."], "on_the_method": {"known_error": "None applies, since it gives no value."}}, "run_times": {"this_property": ["The learned potential PET-OMat, first guess at the structure, which DFT may not use (11 atoms): 10 s on 4 vCPUs (AMD EPYC).", "The learned potential PET-OMat, screening and relaxations of candidate slabs, 5 runs (at most 128 atoms): from 1.7 min (1 face) to 8.2 min (12 faces) on 16 vCPUs (AMD EPYC), summing to 17 min.", "r²SCAN+rVV10 single point, 18 runs: from 7 s (22 atoms, 30 k-points) to 4.3 min (55 atoms, 80 k-points, cell with vacuum) on 16 vCPUs (AMD EPYC), summing to 15 min.", "r²SCAN+rVV10 single point, 6 runs: from 10 s (11 atoms, 60 k-points) to 25 s (22 atoms, 40 k-points) on 4 vCPUs (AMD EPYC), summing to 82 s.", "r²SCAN+rVV10 relaxation in a fixed cell, 2 runs (6 k-points, cell with vacuum, 14 steps): 51 s (44 atoms) and 1.7 min (66 atoms) on 16 vCPUs (AMD EPYC).", "r²SCAN+rVV10 single point with band energies (66 atoms, 8 k-points, bands at 22 k-points, cell with vacuum): 76 s on 16 vCPUs (AMD EPYC).", "r²SCAN+rVV10 single point with band energies, 2 runs (11 atoms, 45 k-points, bands at 1 k-point): 6 to 7 s each on 4 vCPUs (AMD EPYC).", "HSE06 single point with band energies (11 atoms, 45 k-points, bands at 6 k-points): 23 s on 16 vCPUs (AMD EPYC).", "Together these used 9.9 vCPU-hours.", "These runs were for 10 cuts of its faces together."]}}